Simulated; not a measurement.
{"formula": "AmTaF7", "space_group": "P2_1/m", "property": "effective masses", "method": {"name": "r²SCAN without spin–orbit coupling or phonons, as the bare bands' conductivity masses, averaged over each edge's carriers at 300 K", "program": "The DFT code and BoltzTraP2 26.3.1"}, "notes": ["A carrier's mass is the harmonic mean over directions.", "The distance to the next band is the least at one k-point, among the states within 0.1 eV of the edge.", "A density-of-states mass is that of one band with both spins which would hold as many carriers.", "The moments are held in their order, which a real crystal may have lost at 300 K. Another order, even of nearly the same energy, can halve or double a heavy mass.", "Values are capped at 50 mₑ. A heavier mass is only rough, and the interpolation's noise can make it far too light.", "In reality an actinide's 5f bands are much changed by spin–orbit coupling and by correlation, which are left out, so the figures for any edge that is made of them are only a rough guide.", "Coordinates of k are in the reciprocal axes of the conventional cell.", "The remaining notes are on the crystal's structure and ground state.", "Nearly all the compounds of Am from which the hull is built are copies of like elements' compounds, so a missing competing phase is likelier than usual.", "A partly filled 5f shell has several states in r²SCAN, and a calculation can end in one that is up to 0.1 eV per atom above the lowest, with another gap and another ranking of the magnetic orders. In our tests against measurement, r²SCAN bound trivalent americium too weakly, by about 0.8 eV for each Am atom, and tetravalent by 0.4. So it can make americium divalent where it really isn't.", "The ground state's moments on americium are the spins alone, without the orbital moments that spin–orbit coupling brings. In trivalent americium, the usual kind, the orbital moment cancels the spin, so americium may really have no moment.", "r²SCAN puts the filled 5f levels of americium too high and the empty ones too low, so the real gap may be much wider than r²SCAN's, as it was by 1.5 to 2 eV in our tests of three dioxides.", "The ground state's two gaps alone don't show whether spin–orbit coupling has inverted the bands.", "With spin–orbit coupling a gap in r²SCAN is usually too narrow, unless the bands are inverted, so it needn't be nearer the real one than the gap without.", "r²SCAN can choose the wrong magnetic order, or give one to a crystal that really has none."], "caution": "Some of these results are doubtful; see the notes after them.", "structure": {"cell": {"a": 4.884, "b": 7.237, "c": 6.714, "beta": 93.95}, "sites": [["Am", "2e", 0.0304, 0.25, 0.3149], ["Ta", "2e", 0.4651, 0.25, 0.7815], ["F", "2e", 0.165, 0.25, 0.9552], ["F", "2e", 0.5864, 0.25, 0.5033], ["F", "2e", 0.6472, 0.25, 0.053], ["F", "4f", 0.1921, 0.0754, 0.64], ["F", "4f", 0.3228, 0.5253, 0.2157]], "relaxed_in": "r²SCAN", "starting_structure": "a guess, made by putting other elements into another crystal's structure, with its cell estimated from like compounds, by learned potentials and a fit to DFT's volumes"}, "values": {"electron_mass_mₑ": 9.9, "electron_masses_by_direction_mₑ": {"at 2° from [101]": 6.8, "at 20° from [10−1]": 9.5, "along b": 20}, "electron_density_of_states_mass_mₑ": 7.8, "effective_density_of_conduction_states_at_300_K_per_cm3": 5.4e+20, "conduction_bottom_at": "near k = (0.5, 0.4, −0.5)", "distance_to_the_next_conduction_band_of_its_spin_eV": 0.0, "distance_to_the_conduction_bottom_of_the_other_spin_eV": 0.25, "hole_mass_mₑ": "over 50", "hole_masses_by_direction_mₑ": {"along b": 30, "along a": "over 50", "normal to the ab plane": "over 50"}, "hole_density_of_states_mass_mₑ": 29, "effective_density_of_valence_states_at_300_K_per_cm3": 3.9e+21, "valence_top_at": "near k = (0.5, 0.4, −0.5)", "distance_to_the_next_valence_band_of_its_spin_eV": 0.0, "distance_to_the_valence_top_of_the_other_spin_eV": "over 3"}, "ground_state": {"method": "r²SCAN", "program": "dft", "energy_above_hull_meV_per_atom": 0, "magnetic_order": "ferromagnetic"}, "notes_on_the_results": {"notes": ["Spin–orbit coupling, which is left out, takes much of r²SCAN's gap, so the real masses may be far from these, and even several times lighter.", "Holes, whose edge lies at a point near k = (0.5, 0.4, −0.5): 30.0 mₑ along b, 70 along a and 97 normal to the ab plane, with a harmonic mean of 52. Their density-of-states mass, that of one band with both spins which would hold as many carriers as all their valleys do, is 29.0 mₑ. Two bands of one spin meet at the edge, to within 5 meV. The other spin's edge lies about 5.93 eV lower.", "The gap of these bands, 0.38 eV, is well under HSE06's, 1.23, so their edges may be other states than the real ones, or have other shapes."], "on_the_method": {"known_error": "We have no test on magnets or on bands as narrow as its electrons' and holes', whose masses depend strongly on the functional, and whose real carriers often hop as small polarons."}}, "run_times": {"this_property": ["r²SCAN single point with band energies, 6 runs (18 atoms, 192 k-points, spin-polarised): from 24 s (bands at 10 k-points) to 2.5 min (bands at 320 k-points) on 16 vCPUs, summing to 6.8 min.", "BoltzTraP2, band interpolation and Boltzmann transport (18 atoms, 22 bands, 336 irreducible k-points): 13 s on 4 vCPUs (AMD EPYC).", "Together these used 1.8 vCPU-hours."]}}